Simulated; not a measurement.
{"formula": "Li6FeV(CO3)2(PO4)2", "space_group": "Pm", "property": "relaxed structure and formation energy", "method": {"name": "r²SCAN+U (U = 2.5 eV on Fe and 1 eV on V)", "program": "dft", "known_error": "On oxides and halides with a U in our tests, it missed measured formation enthalpies by 0.03 eV per atom and volumes by 1% on average. Its competing phases and elements may have used any of our builds. Put on one zero, their energies agreed within 0.13 meV per atom in nine of ten, but about one magnetic run in fifty ended in another state."}, "notes": ["A learned potential took the relaxation's first steps, and DFT finished it. No distortion of lower symmetry was looked for, except any that an order of spins or orbitals brings, so the crystal may be unstable against one.", "The hull is built from a list of measured and predicted phases of these elements, in the same method. Most of those were relaxed by a learned potential and then loosely by DFT, which in a few left the potential's cell as it was.", "The energies of the metals with a U, and of O₂, F₂ and Cl₂, each have a shift that is fitted to measured formation enthalpies.", "A label such as Li1 counts that element's sites, in the structure's order.", "Its gap is called direct or indirect in the zone of the magnetic cell, which is twice as large as the crystal's primitive cell and folds its bands.", "In our tests on oxides, the gap in r²SCAN with a U missed measured ones by 0.5 eV on average, and was about as often too wide as too narrow.", "r²SCAN+U can choose the wrong magnetic order, or give one to a crystal that really has none."], "caution": "Some of these results are doubtful; see the notes after them.", "structure": {"cell": {"a": 4.928, "b": 6.436, "c": 8.454, "beta": 96.68}, "sites": [["Li", "1a", 0, 0, 0], ["Li", "1b", 0.3952, 0.5, 0.2078], ["Li", "2c", 0.4658, 0.2274, 0.8298], ["Li", "2c", 0.9272, 0.264, 0.3795], ["Fe", "1a", 0.4088, 0, 0.4354], ["V", "1b", 0.9876, 0.5, 0.7791], ["C", "1a", 0.5318, 0, 0.1421], ["C", "1b", 0.8626, 0.5, 0.0669], ["P", "1a", 0.9292, 0, 0.6969], ["P", "1b", 0.4654, 0.5, 0.5141], ["O", "1a", 0.0279, 0, 0.5326], ["O", "1a", 0.2813, 0, 0.1682], ["O", "1a", 0.6013, 0, 1.0004], ["O", "1a", 0.6122, 0, 0.676], ["O", "1a", 0.7162, 0, 0.2648], ["O", "1b", 0.1129, 0.5, 0.0381], ["O", "1b", 0.3618, 0.5, 0.6768], ["O", "1b", 0.6785, 0.5, 0.9443], ["O", "1b", 0.7813, 0.5, 0.536], ["O", "1b", 0.7963, 0.5, 0.209], ["O", "2c", 0.0392, 0.1844, 0.8018], ["O", "2c", 0.358, 0.3129, 0.4092]], "relaxed_in": "r²SCAN+U (U = 2.5 eV on Fe and 1 eV on V)", "before_relaxation": {"source": "a calculated one from the Materials Project", "space_group": "Pm", "cell": {"a": 5.017, "b": 6.541, "c": 8.539, "beta": 96.59}, "sites": [["Li", "1a", 0, 0, 0], ["Li", "1b", 0.4079, 0.5, 0.2088], ["Li", "2c", 0.4709, 0.2254, 0.828], ["Li", "2c", 0.9346, 0.2673, 0.3814], ["Fe", "1a", 0.4144, 0, 0.4352], ["V", "1b", 0.9949, 0.5, 0.7793], ["C", "1a", 0.5322, 0, 0.1417], ["C", "1b", 0.8741, 0.5, 0.0693], ["P", "1a", 0.9358, 0, 0.6948], ["P", "1b", 0.4729, 0.5, 0.5159], ["O", "1a", 0.0339, 0, 0.5305], ["O", "1a", 0.2837, 0, 0.1687], ["O", "1a", 0.6002, 0, 0.9996], ["O", "1a", 0.6215, 0, 0.6741], ["O", "1a", 0.716, 0, 0.2638], ["O", "1b", 0.1223, 0.5, 0.0397], ["O", "1b", 0.3723, 0.5, 0.6794], ["O", "1b", 0.6901, 0.5, 0.9476], ["O", "1b", 0.786, 0.5, 0.5368], ["O", "1b", 0.8095, 0.5, 0.2117], ["O", "2c", 0.0443, 0.1834, 0.7993], ["O", "2c", 0.3659, 0.3139, 0.4121]]}}, "values": {"formation_energy_eV_per_atom": -2.255, "energy_above_hull_meV_per_atom": 71, "band_gap_eV": 2.28, "gap_is_direct": true, "least_direct_gap_eV": 2.28, "density_g_per_cm3": 2.86, "volume_Å3_per_atom": 10.24, "magnetic_order": "antiferromagnetic", "kind_of_order_is_decided_in_this_method": true, "net_moment_μB_per_formula_unit": 0.0, "dimensions_of_bonding": 3, "is_polar": true, "nearest_neighbours_Å": {"C–O": 1.28, "P–O": 1.52, "Li–O": 1.87, "Fe–O": 2.04, "V–O": 2.05}, "neighbours": {"Li1 and Li2": "4 O at 1.87 to 2.11 Å [LiO₄, with angles of 70 to 131°; 1 more O at 2.76 to 2.77 Å]", "Li3 and Li4": "5 O at 2.11 to 2.21 Å", "Fe": "6 O at 2.04 to 2.27 Å [FeO₆ octahedron, uneven bonds, angles 59 to 110°]", "V": "6 O at 2.05 to 2.20 Å [VO₆ octahedron, angles 60 to 109°]", "C1 and C2": "3 O at 1.28 to 1.30 Å", "P1 and P2": "4 O at 1.52 to 1.55 Å", "O1, O4 and O12": "1 P at 1.52 to 1.55 Å, 1 Fe at 2.04 to 2.16 Å and 2 Li at 2.11 to 2.16 Å", "O2": "1 C at 1.28 Å, 1 Li at 1.87 Å and 1 Fe at 2.27 Å", "O3 and O10": "1 C at 1.28 Å and 3 Li at 1.97 to 2.14 Å", "O5": "1 C at 1.30 Å, 2 Li at 2.16 Å and 1 Fe at 2.21 Å", "O6": "1 C at 1.28 Å, 1 Li at 1.88 Å and 1 V at 2.20 Å", "O7, O9 and O11": "1 P at 1.52 to 1.55 Å, 1 V at 2.05 to 2.18 Å and 2 Li at 2.08 to 2.20 Å", "O8": "1 C at 1.30 Å, 1 V at 2.18 Å and 2 Li at 2.21 Å"}, "shortest_distances_of_other_pairs_Å": {"Li–Fe": 2.91, "Li–Li": 2.93, "Li–V": 2.93}, "lowest_mixture_of_other_formulas": [{"formula": "Li3PO4", "space_group": "Pmn2_1", "share_of_atoms": 0.579, "formation_energy_eV_per_atom": -2.662, "structure_is_from": "the Materials Project"}, {"formula": "FeCO3", "space_group": "C2/c", "share_of_atoms": 0.192, "formation_energy_eV_per_atom": -1.61, "structure_is_from": "the Materials Project"}, {"formula": "LiV(CO3)2", "space_group": "R-3", "share_of_atoms": 0.136, "formation_energy_eV_per_atom": -1.974, "structure_is_from": "the Materials Project"}, {"formula": "V3O5", "space_group": "P-1", "share_of_atoms": 0.054, "formation_energy_eV_per_atom": -2.519, "structure_is_from": "the Materials Project"}, {"formula": "VPO4", "space_group": "Cmcm", "share_of_atoms": 0.027, "formation_energy_eV_per_atom": -2.574, "structure_is_from": "the Materials Project"}, {"formula": "C", "share_of_atoms": 0.011}], "energy_above_that_mixture_meV_per_atom": 71}, "notes_on_the_results": {"notes": ["Through its 4 to 5 O, each Li shares edges with 0 to 2 Li, 0 to 1 Fe, 0 to 1 V and 0 to 1 P, and corners with 2 to 4 Li (Li–O–Li 100 to 104°), 1 to 2 Fe, 1 to 2 V, 2 C and 0 to 3 P. Through its 6 O, Fe shares edges with 2 Li and 1 C, and corners with 7 Li and 4 P. Through its 6 O, V shares edges with 2 Li and 1 C, and corners with 7 Li and 4 P. Through its 3 O, C1 shares an edge with 1 Fe, and corners with 6 Li. Through its 3 O, C2 shares an edge with 1 V, and corners with 6 Li. Through its 4 O, each P shares an edge with 1 Li, and corners with 6 Li, 2 Fe and 2 V.", "The formation energy is relative to bcc Li, Fe's fitted energy, V's fitted energy, graphite, black P (measured enthalpies usually start from red P or else from white P, which lies higher) and O₂'s fitted energy.", "No other structure of this formula was found to lie lower.", "Occupations of the d shells' natural orbitals, out of 1 for each spin, with U = 2.5 eV on Fe and 1 eV on V: Fe, majority 1.00 × 4, 0.99 and minority 0.99, 0.12, 0.07, 0.03 × 2; V, majority 0.99 × 2, 0.98, 0.15, 0.13 and minority 0.13, 0.11, 0.04, 0.03, 0.02.", "The electrons with a U may settle in several states, and this is the lowest that a search found in this cell."]}, "run_times": {"relaxation_and_ground_state": ["The learned potential PET-OMat, first guess at the structure, which DFT may not use (26 atoms): 14 s on 4 vCPUs (AMD EPYC).", "r²SCAN+U single point, 9 runs (26 atoms): from 19 s (24 k-points, spin-polarised, light settings) to 69 s (36 k-points, spin-polarised) on 4 vCPUs (Intel Xeon), summing to 5.0 min.", "r²SCAN+U single point, 13 runs (spin-polarised): from 11 s (52 atoms, 15 k-points, light settings) to 2.0 min (52 atoms, 72 k-points) on 16 vCPUs (Intel Xeon), summing to 7.2 min.", "r²SCAN+U search for the lowest filling of the orbitals (26 atoms, 12 k-points, spin-polarised, light settings): 2.4 min on 4 vCPUs (Intel Xeon).", "r²SCAN+U search for the lowest filling of the orbitals (52 atoms, 8 k-points, spin-polarised, light settings): 27 s on 16 vCPUs (Intel Xeon).", "r²SCAN+U relaxation (26 atoms, 36 k-points, spin-polarised, 6 steps): 51 s on 16 vCPUs (Intel Xeon).", "r²SCAN+U single point with band energies, 2 runs (52 atoms, 72 k-points, spin-polarised): 4.0 min (bands at 83 k-points) and 4.5 min (bands at 127 k-points) on 16 vCPUs (Intel Xeon).", "Together these used 5.0 vCPU-hours."]}}